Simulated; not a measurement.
{"formula": "TaNbCSe2", "space_group": "P3m1", "property": "relaxed structure and formation energy", "method": {"name": "r²SCAN+rVV10", "program": "dft", "known_error": "On layered crystals in our tests, it missed measured formation enthalpies by 0.08 eV per atom and volumes by 1.9% on average. Its competing phases and elements may have used one too. Put on one zero, their energies agreed within 0.13 meV per atom in nine of ten, but about one magnetic run in fifty ended in another state."}, "notes": ["A learned potential took the relaxation's first steps, and DFT finished it. No distortion of lower symmetry was looked for, except any that an order of spins or orbitals brings, so the crystal may be unstable against one.", "The values with spin–orbit coupling rest on a further run, with no atom moved. All the others leave it out.", "The hull is built from a list of measured and predicted phases of these elements, in the same method. Most of those were relaxed by a learned potential and then loosely by DFT, which in a few left the potential's cell as it was.", "In our tests the cohesive energies of 22 transition metals missed by 0.4 eV per atom on average, and a compound carries its elements' errors in proportion.", "The states at the Fermi level are averaged over about 0.1 eV.", "A label such as Se1 counts that element's sites, in the structure's order.", "Our list of phases has no other structure of this formula, so none was compared."], "structure": {"cell": {"a": 3.321, "c": 9.068}, "sites": [["Ta", "1a", 0, 0, 0], ["Nb", "1b", "1/3", "2/3", 0.2549], ["C", "1c", "2/3", "1/3", 0.124], ["Se", "1a", 0, 0, 0.4518], ["Se", "1b", "1/3", "2/3", 0.8042]], "relaxed_in": "r²SCAN+rVV10", "before_relaxation": {"source": "a calculated one from the Open Quantum Materials Database", "space_group": "P3m1", "cell": {"a": 3.333, "c": 9.894}, "sites": [["Ta", "1a", 0, 0, 0], ["Nb", "1b", "1/3", "2/3", 0.2354], ["C", "1c", "2/3", "1/3", 0.114], ["Se", "1a", 0, 0, 0.4186], ["Se", "1b", "1/3", "2/3", 0.8177]]}}, "values": {"formation_energy_eV_per_atom": -0.924, "energy_above_hull_meV_per_atom": 0, "cohesive_energy_eV_per_atom": 6.57, "band_gap_eV": 0.0, "states_at_fermi_level_per_eV_per_atom": 0.18, "unenhanced_sommerfeld_coefficient_mJ_per_K2_per_mol_of_atoms": 0.42, "density_g_per_cm3": 8.51, "volume_Å3_per_atom": 17.32, "magnetic_order": "none", "formation_energy_with_spin_orbit_eV_per_atom": -0.922, "band_gap_with_spin_orbit_eV": 0.0, "states_at_fermi_level_with_spin_orbit_per_eV_per_atom": 0.18, "dimensions_of_bonding": 2, "is_polar": true, "nearest_neighbours_Å": {"Ta–C": 2.22, "Nb–C": 2.26, "Ta–Se": 2.61, "Nb–Se": 2.62}, "neighbours": {"Ta": "3 C at 2.22 Å, 3 Se at 2.61 Å and 3 Nb at 3.00 Å [TaC₃Se₃ octahedron, angles 79 to 97°]", "Nb": "3 C at 2.26 Å, 3 Se at 2.62 Å and 3 Ta at 3.00 Å [NbC₃Se₃ octahedron, angles 79 to 95°]", "C": "3 Ta at 2.22 Å and 3 Nb at 2.26 Å", "Se1": "3 Nb at 2.62 Å", "Se2": "3 Ta at 2.61 Å"}, "shortest_distances_of_other_pairs_Å": {"Ta–Ta": 3.32, "Nb–Nb": 3.32}, "lowest_mixture_of_other_formulas": [{"formula": "Nb2CSe2", "space_group": "P3m1", "share_of_atoms": 0.5, "formation_energy_eV_per_atom": -0.933, "structure_is_from": "our own calculations"}, {"formula": "Ta2CSe2", "space_group": "R-3m", "share_of_atoms": 0.5, "formation_energy_eV_per_atom": -0.916, "structure_is_by_analogy": true}], "energy_above_that_mixture_meV_per_atom": 0}, "notes_on_the_results": {"notes": ["Through its 3 C and 3 Se, Ta shares edges with 6 Ta and 3 Nb, and corners with 3 Nb. Through its 3 C and 3 Se, Nb shares edges with 3 Ta and 6 Nb, and corners with 3 Ta.", "The strongest bonds, judged by their lengths, form layers, and the shortest contact between those is Se–Se at 3.73 Å.", "The formation energy is relative to bcc Ta, bcc Nb, graphite and trigonal Se.", "No lower state came from starting with parallel spins.", "Its electrons could fill whole bands, but these overlap the next by at least 0.92 eV."]}, "run_times": {"relaxation_and_ground_state": ["The learned potential PET-MAD, first guess at the structure, which DFT may not use (5 atoms): 13 s on 4 vCPUs (AMD EPYC).", "r²SCAN+rVV10 single point, 4 runs (5 atoms): from 6 s (432 k-points, light settings) to 16 s (432 k-points, spin-polarised, light settings) on 4 vCPUs (AMD EPYC), summing to 45 s.", "r²SCAN+rVV10 relaxation (5 atoms, 484 k-points, 7 steps): 21 s on 4 vCPUs (AMD EPYC).", "r²SCAN+rVV10 relaxation (5 atoms, 1,125 k-points, 7 steps): 15 s on 16 vCPUs (AMD EPYC).", "r²SCAN+rVV10 single point with band energies (5 atoms, 576 k-points, bands at 323 k-points): 19 s on 16 vCPUs (AMD EPYC).", "r²SCAN+rVV10 single point with density of states (5 atoms, 243 k-points, 1,944-point k-mesh for the density of states): 22 s on 4 vCPUs (AMD EPYC).", "r²SCAN+rVV10+SOC single point with density of states (5 atoms, 243 k-points, 1,944-point k-mesh for the density of states): 18 s on 16 vCPUs (AMD EPYC).", "Together these used 21 vCPU-minutes."]}}